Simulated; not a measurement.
{"material": "amorphous SiO₂/largely crystalline HfO₂ with an oxide layer of 50% Sc and 50% Ta, at 10.9×10¹⁴ cations/cm²", "family": "thinner and thicker dipole layers between amorphous silica and largely crystalline hafnia", "design": {"dopant": "Ta", "codopant": "Sc", "share": 50, "cations": 12}, "added_cations_1e14_per_cm2": {"Sc": 5.44, "Ta": 5.44}, "method": "Learned potentials made this structure. NEP89 quenched the two films, and PET-MAD relaxed them, and then, with every mass set to 25 u, melted the middle of the stack at 5000 K, held it at 3200 K for 4.5 ps, cooled it to 1400 K in 9 ps and then to 100 K, and relaxed it. r²SCAN at 500 eV (PAW, Γ point, dipole correction) then relaxed it for up to 12 steps, towards 0.12 eV/Å. Atoms tagged 0 stayed where the potentials put them, and those tagged 2 moved as one body. The undoped stacks' and crystalline oxides' values were calculated beforehand in the DFT code, with the same PAW files. A threshold shift is the vacuum step of a blank, which is the same stack with a layer of HfO₂, less this stack's. The blank's layer has as many cations as this one. What HSE06 adds to the blank is taken from a blank with eight. No cell was tested for whether bonds still join the silica to the hafnia.", "check_against_measurements": "At this dose the method failed its check. With La, Al and Y, mean shifts from the blank were 0.37 V off, where predicting no shift gives 0.29, though the three came out in the measured order. From the stack with no layer, which wasn't the check's zero, they were 0.20 V off. The measured values were interpolated or scaled from other doses, and the other elements and quantities are unchecked at this one. Measured with Sc alone, in other stacks: −0.05 V for a whole film of its oxide, with fixed charge taken out (Adachi et al., ECS Transactions 11(4), 157, 2007). Measured with Ta alone, in other stacks: about +0.1 V from a cap of unknown dose (Sato et al., VLSI Symposium 2008).", "limits": "There is no silicon channel, gate metal or fixed charge, and the layer was put at the interface by hand. The potentials have no explicit long-range electrostatics. PET-MAD's energies favour large dipoles more than r²SCAN's do, so it probably exaggerates differences between layers. The slab's free faces can set its gap. The melt's height is fixed by an assumed volume for each oxide, which the added thickness mostly repeats.", "note": "This is one small glass. Its step scatters from glass to glass by 0.6 to 1.2 V, depending on the layer, so only the mean of many is a prediction. A state's shares are as the DFT code divides it among the atoms, and another division would give other shares.", "zero_of_the_shifts": "The blank only adds HfO₂ to HfO₂, which should shift nothing, yet its vacuum step lies 0.41 ± 0.05 V from that of the stack with no layer, for an unknown cause. So the zero of these shifts is unsure by about that much, and those from the blank were mostly more negative than the measured ones. This layer's mean shift is negative from the blank and positive from the stack with no layer, so the calculation doesn't show which way it moves a threshold.", "threshold_shift_of_all_cells_V": {"mean": -0.111, "standard_error": 0.075, "cells": 128, "mean_from_the_stack_with_no_layer": 0.299}, "r2SCAN": {"vacuum_step_hafnia_less_silica_eV": -2.718, "slab_gap_eV": 3.598, "highest_filled_state_shares": {"O": 0.96, "Si": 0.03, "Hf": 0.0, "Sc": 0.01, "Ta": 0.0}, "lowest_empty_state_shares": {"O": 0.39, "Si": 0.0, "Hf": 0.57, "Sc": 0.0, "Ta": 0.04}, "threshold_shift_V": 0.872, "largest_force_left_eV_per_angstrom": 0.076, "dopants": {"Sc": {"effective_coordination_number": 5.23, "oxygen_bond_angstrom": 2.107, "share_of_its_oxygens_on_Si": 0.35, "share_of_its_oxygens_on_Hf": 0.35}, "Ta": {"effective_coordination_number": 5.02, "oxygen_bond_angstrom": 1.946, "share_of_its_oxygens_on_Si": 0.21, "share_of_its_oxygens_on_Hf": 0.54}}, "Si_O_Si_bridges": 42, "oxygens_on_one_Si": 13, "O_O_bonds": 0}, "structure_from_the_learned_potentials": {"cell_angstrom": [10.5, 10.5, 30.0], "elements": "O O Si O O O O Si Si O O Si O O O Si O O Si Si Si O O Si O O O Si O O Si Si O O O O O Si Si O O O Si Si O O Si O O Si O O O O O O O O O Si O Si Si O O O O Si Si O O Si O Hf O Hf O Hf Hf O O Hf Hf O O O O Hf O O O O O O O Hf O Hf O Hf O Hf O O Hf O O Hf O O O Hf O Hf O O O O O Hf O O O Hf O O O O Hf Hf O Hf Hf Hf O O O Hf O O O O O Hf O O Sc O O O O O O O O O O Ta Sc O O O Ta Ta O O O O Ta O Sc Sc Ta O Sc Ta O O Sc O", "tags": "011101000101001110010010000011001100010010101110111010100001101011110111112211121121222211222112111112122111222222221111121112121221121222211222111111111111111111111111111111111111", "positions_angstrom": [[2.293, 9.936, 7.051], [7.929, 0.584, 9.613], [5.779, 9.981, 11.893], [2.634, 5.827, 10.388], [10.026, 10.475, 7.257], [6.811, 4.472, 12.666], [7.614, 9.796, 5.948], [3.198, 8.731, 6.457], [0.568, 2.601, 8.525], [1.538, 3.541, 12.533], [9.346, 1.275, 5.16], [0.27, 10.06, 14.113], [1.461, 1.271, 8.532], [9.196, 4.045, 5.291], [3.614, 2.113, 13.208], [6.686, 6.108, 9.651], [5.438, 0.291, 10.519], [6.15, 9.936, 8.104], [1.002, 10.329, 7.951], [7.936, 4.12, 11.532], [3.392, 6.002, 7.333], [3.493, 7.612, 7.61], [7.289, 9.438, 11.8], [0.441, 7.893, 5.657], [5.853, 1.203, 6.142], [0.282, 7.858, 7.298], [1.754, 5.787, 7.4], [6.083, 5.442, 6.599], [7.602, 7.413, 10.049], [0.273, 1.097, 14.693], [0.398, 6.431, 8.109], [9.341, 2.633, 6.08], [7.579, 4.775, 10.079], [3.564, 3.447, 10.809], [2.081, 8.043, 5.385], [0.166, 2.857, 6.983], [4.703, 9.292, 5.975], [2.933, 4.402, 9.639], [6.062, 10.117, 6.487], [10.09, 9.16, 5.076], [4.779, 1.396, 15.561], [6.029, 2.026, 8.603], [3.2, 3.455, 12.408], [9.2, 10.286, 5.852], [0.69, 9.567, 9.39], [1.526, 3.758, 9.15], [0.273, 9.517, 11.009], [9.614, 5.577, 7.513], [9.99, 0.499, 11.131], [4.428, 0.973, 14.037], [9.757, 2.517, 9.435], [6.267, 6.156, 8.042], [3.867, 4.757, 13.121], [4.55, 5.86, 6.132], [0.952, 9.904, 12.64], [10.116, 6.56, 5.145], [7.469, 5.895, 5.826], [5.995, 3.833, 6.603], [8.076, 2.392, 7.06], [6.368, 0.572, 9.243], [4.724, 8.765, 12.045], [9.087, 5.544, 5.936], [8.97, 1.507, 10.422], [3.85, 4.76, 8.303], [1.718, 8.275, 11.134], [1.018, 6.209, 12.407], [5.423, 6.11, 10.656], [1.382, 6.706, 10.897], [6.465, 2.39, 7.085], [8.167, 2.511, 11.426], [0.299, 6.53, 9.695], [8.033, 8.022, 11.513], [6.589, 4.51, 21.262], [8.076, 0.365, 20.808], [4.711, 0.506, 22.915], [8.203, 1.767, 24.494], [10.275, 3.781, 16.866], [1.021, 5.921, 20.734], [1.197, 5.183, 17.068], [6.449, 2.918, 24.923], [9.572, 1.562, 17.428], [6.314, 8.542, 19.465], [9.949, 4.353, 23.392], [9.402, 3.693, 14.445], [4.71, 5.755, 22.909], [9.956, 0.477, 24.868], [1.199, 0.511, 22.91], [4.705, 7.015, 24.491], [4.684, 3.614, 20.006], [9.312, 4.765, 12.191], [9.958, 8.168, 24.921], [8.206, 8.483, 23.108], [4.708, 8.482, 23.102], [6.442, 9.726, 21.297], [8.289, 9.304, 19.487], [4.704, 1.768, 24.494], [8.412, 2.056, 19.787], [4.921, 5.669, 20.551], [0.89, 2.176, 19.648], [2.736, 3.311, 19.441], [5.862, 5.129, 18.61], [1.2, 1.768, 24.493], [9.965, 4.608, 21.33], [1.2, 3.235, 23.101], [1.202, 7.018, 24.488], [2.953, 9.825, 21.123], [2.843, 1.955, 21.205], [4.869, 0.758, 17.451], [6.459, 0.477, 24.866], [4.702, 3.229, 23.099], [2.952, 5.726, 24.853], [9.956, 9.605, 23.394], [8.198, 5.761, 22.91], [2.951, 4.348, 23.389], [8.2, 3.234, 23.103], [1.194, 5.758, 22.908], [8.05, 1.147, 15.292], [2.877, 4.999, 20.974], [4.443, 7.421, 19.65], [10.148, 8.444, 18.948], [1.104, 9.843, 19.084], [2.953, 8.165, 24.919], [9.712, 7.092, 20.436], [4.478, 0.862, 20.83], [6.294, 1.742, 20.783], [6.453, 5.726, 24.867], [9.984, 10.205, 21.267], [6.453, 8.167, 24.924], [1.299, 0.545, 20.764], [6.458, 9.601, 23.397], [8.211, 0.51, 22.912], [9.845, 3.089, 18.774], [8.285, 5.709, 20.813], [6.451, 4.352, 23.393], [9.315, 8.955, 16.944], [9.95, 2.919, 24.921], [2.953, 0.476, 24.861], [8.204, 7.015, 24.495], [2.952, 2.917, 24.919], [6.425, 8.937, 15.199], [9.835, 6.404, 14.613], [1.205, 8.485, 23.097], [9.949, 5.727, 24.863], [2.956, 9.601, 23.394], [6.756, 10.341, 17.448], [3.633, 7.342, 13.959], [4.397, 8.544, 15.523], [6.789, 7.593, 17.713], [4.36, 6.708, 16.549], [0.842, 4.668, 19.134], [1.602, 7.42, 19.575], [6.151, 2.381, 17.974], [8.262, 4.434, 19.2], [1.721, 6.864, 15.993], [7.498, 7.022, 12.713], [10.375, 6.882, 17.561], [9.349, 9.314, 14.486], [6.181, 6.024, 16.931], [7.829, 5.466, 14.21], [5.832, 5.838, 14.789], [4.905, 10.025, 19.319], [1.222, 9.077, 15.017], [6.622, 3.233, 19.497], [0.361, 4.72, 13.409], [2.849, 4.251, 17.625], [9.619, 8.397, 11.404], [3.574, 10.088, 14.199], [7.743, 5.285, 16.265], [9.588, 2.203, 15.654], [1.543, 4.653, 14.974], [2.892, 8.786, 12.811], [5.435, 6.181, 12.588], [0.004, 7.733, 15.743], [3.578, 1.557, 18.794], [3.049, 8.824, 19.08], [7.798, 9.857, 15.985], [6.69, 6.966, 20.672], [5.703, 0.56, 13.118], [3.489, 5.68, 14.959], [3.768, 9.508, 17.148]]}, "structure_after_r2SCAN": {"cell_angstrom": [10.5, 10.5, 30.0], "elements": "O O Si O O O O Si Si O O Si O O O Si O O Si Si Si O O Si O O O Si O O Si Si O O O O O Si Si O O O Si Si O O Si O O Si O O O O O O O O O Si O Si Si O O O O Si Si O O Si O Hf O Hf O Hf Hf O O Hf Hf O O O O Hf O O O O O O O Hf O Hf O Hf O Hf O O Hf O O Hf O O O Hf O Hf O O O O O Hf O O O Hf O O O O Hf Hf O Hf Hf Hf O O O Hf O O O O O Hf O O Sc O O O O O O O O O O Ta Sc O O O Ta Ta O O O O Ta O Sc Sc Ta O Sc Ta O O Sc O", "tags": "011101000101001110010010000011001100010010101110111010100001101011110111112211121121222211222112111112122111222222221111121112121221121222211222111111111111111111111111111111111111", "positions_angstrom": [[2.293, 9.936, 7.051], [7.985, 0.54, 9.513], [5.902, 9.944, 11.826], [2.678, 5.758, 10.392], [10.026, 10.475, 7.257], [6.85, 4.405, 12.54], [7.614, 9.796, 5.948], [3.198, 8.731, 6.457], [0.568, 2.601, 8.525], [1.572, 3.463, 12.339], [9.346, 1.275, 5.16], [0.415, 10.002, 13.968], [1.461, 1.271, 8.532], [9.196, 4.045, 5.291], [3.615, 1.972, 12.999], [6.737, 6.063, 9.608], [5.526, 0.317, 10.516], [6.15, 9.936, 8.104], [1.002, 10.329, 7.951], [7.953, 4.031, 11.399], [3.392, 6.002, 7.333], [3.493, 7.612, 7.61], [7.405, 9.394, 11.739], [0.441, 7.893, 5.657], [5.853, 1.203, 6.142], [0.282, 7.858, 7.298], [1.754, 5.787, 7.4], [6.083, 5.442, 6.599], [7.691, 7.336, 10.011], [0.411, 1.028, 14.569], [0.398, 6.431, 8.109], [9.341, 2.633, 6.08], [7.586, 4.687, 9.958], [3.63, 3.356, 10.684], [2.081, 8.043, 5.385], [0.166, 2.857, 6.983], [4.703, 9.292, 5.975], [2.943, 4.356, 9.599], [6.062, 10.117, 6.487], [10.09, 9.16, 5.076], [4.764, 1.396, 15.373], [6.029, 2.026, 8.603], [3.234, 3.355, 12.264], [9.2, 10.286, 5.852], [0.711, 9.545, 9.368], [1.516, 3.76, 9.139], [0.306, 9.483, 10.96], [9.614, 5.577, 7.513], [9.98, 0.435, 11.134], [4.461, 0.904, 13.867], [9.78, 2.497, 9.461], [6.267, 6.156, 8.042], [3.905, 4.624, 13.02], [4.55, 5.86, 6.132], [1.097, 9.888, 12.497], [10.116, 6.56, 5.145], [7.469, 5.895, 5.826], [5.995, 3.833, 6.603], [8.076, 2.392, 7.06], [6.409, 0.577, 9.211], [4.859, 8.72, 11.919], [9.087, 5.544, 5.936], [8.987, 1.44, 10.384], [3.85, 4.76, 8.303], [1.796, 8.205, 11.023], [1.059, 6.174, 12.36], [5.473, 6.074, 10.602], [1.423, 6.648, 10.848], [6.465, 2.39, 7.085], [8.133, 2.417, 11.367], [0.307, 6.47, 9.693], [8.114, 7.956, 11.466], [6.658, 4.446, 20.98], [8.139, 0.299, 20.515], [4.776, 0.456, 22.613], [8.268, 1.718, 24.192], [10.319, 3.682, 16.639], [1.077, 5.867, 20.444], [1.227, 5.1, 16.814], [6.514, 2.869, 24.62], [9.57, 1.475, 17.219], [6.368, 8.478, 19.204], [10.014, 4.303, 23.089], [9.428, 3.594, 14.252], [4.775, 5.706, 22.607], [10.02, 0.427, 24.566], [1.264, 0.461, 22.608], [4.77, 6.965, 24.189], [4.74, 3.533, 19.753], [9.35, 4.684, 12.015], [10.023, 8.118, 24.619], [8.271, 8.434, 22.805], [4.772, 8.432, 22.8], [6.518, 9.66, 21.016], [8.348, 9.245, 19.213], [4.768, 1.718, 24.192], [8.477, 2.017, 19.567], [4.978, 5.606, 20.26], [0.967, 2.103, 19.337], [2.79, 3.264, 19.157], [5.921, 5.057, 18.373], [1.265, 1.718, 24.19], [10.016, 4.538, 21.035], [1.264, 3.185, 22.799], [1.267, 6.969, 24.185], [3.017, 9.78, 20.84], [2.887, 1.912, 20.935], [4.939, 0.706, 17.207], [6.524, 0.428, 24.563], [4.767, 3.18, 22.797], [3.017, 5.676, 24.551], [10.02, 9.555, 23.092], [8.263, 5.711, 22.608], [3.016, 4.299, 23.086], [8.265, 3.184, 22.801], [1.259, 5.709, 22.605], [8.124, 1.031, 15.025], [2.938, 4.946, 20.689], [4.503, 7.359, 19.375], [10.218, 8.392, 18.688], [1.183, 9.791, 18.782], [3.018, 8.116, 24.617], [9.773, 7.026, 20.158], [4.526, 0.837, 20.54], [6.355, 1.666, 20.501], [6.518, 5.676, 24.565], [10.057, 10.128, 20.968], [6.518, 8.118, 24.622], [1.364, 0.485, 20.457], [6.523, 9.551, 23.094], [8.276, 0.46, 22.61], [9.897, 3.022, 18.529], [8.344, 5.648, 20.513], [6.516, 4.303, 23.091], [9.372, 8.852, 16.723], [10.015, 2.87, 24.619], [3.018, 0.426, 24.559], [8.269, 6.966, 24.193], [3.016, 2.867, 24.617], [6.514, 8.827, 14.955], [9.902, 6.296, 14.452], [1.27, 8.435, 22.795], [10.014, 5.677, 24.561], [3.021, 9.551, 23.092], [6.817, 10.297, 17.182], [3.751, 7.235, 13.742], [4.474, 8.465, 15.294], [6.856, 7.553, 17.461], [4.43, 6.689, 16.344], [0.902, 4.602, 18.875], [1.669, 7.379, 19.326], [6.231, 2.338, 17.696], [8.318, 4.378, 18.91], [1.805, 6.759, 15.75], [7.564, 6.955, 12.648], [10.47, 6.815, 17.334], [9.494, 9.232, 14.296], [6.252, 5.965, 16.696], [7.906, 5.364, 14.042], [5.886, 5.691, 14.66], [4.967, 9.968, 19.063], [1.351, 9.003, 14.861], [6.684, 3.17, 19.228], [0.394, 4.622, 13.229], [2.918, 4.217, 17.364], [9.708, 8.323, 11.388], [3.643, 10.004, 14.027], [7.854, 5.268, 16.097], [9.632, 2.1, 15.438], [1.58, 4.518, 14.789], [3.022, 8.708, 12.598], [5.472, 6.094, 12.506], [0.086, 7.661, 15.514], [3.64, 1.504, 18.538], [3.128, 8.766, 18.78], [7.868, 9.759, 15.749], [6.749, 6.899, 20.396], [5.809, 0.5, 13.069], [3.509, 5.598, 14.805], [3.846, 9.462, 16.902]]}, "run_times": ["melt and quench of 2 cells with the learned potential PET-MAD, 64 runs (180 atoms): 2,666 to 7,675 s each on 4 vCPUs (AMD EPYC, Intel Xeon).", "r²SCAN relaxation, 128 runs (180 atoms): 144 to 955 s each on 16 vCPUs (AMD EPYC, Intel Xeon).", "HSE06 single point, 4 runs (180 atoms): 532 to 933 s each on 16 vCPUs (AMD EPYC)."]}